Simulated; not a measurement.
{"material": "In₀.₁₈₇₅Al₀.₁₂₅Ga₀.₆₈₇₅N/GaN on GaN(10−10)", "family": "junctions of wurtzite nitrides and oxides", "design": {"substrate": "GaN", "face": "10-10", "first": "In0.1875Al0.125Ga0.6875N", "second": "GaN"}, "junction": "In₀.₁₈₇₅Al₀.₁₂₅Ga₀.₆₈₇₅N/GaN on GaN(10−10)", "substrate": "GaN", "face": "10-10", "method": "VASP. Each layer is strained to the substrate's lattice and relaxed in r²SCAN+rVV10. Its band edges are HSE06's, plus the shift that spin–orbit coupling gives the valence edge in r²SCAN. A superlattice of the two, relaxed in r²SCAN, lines them up. An alloy's conduction edge is the centre of its lowest unfolded valley.", "check_against_measurements": {"summary": "Against ten measured wurtzite junctions, all with GaN or ZnO as one side, changes in the barrier for holes were worse than predicting none. That comes from ScAlN on GaN, which missed a second-hand value (Jin et al., 2020, as quoted by Lonergan et al., 2026) by 0.79 eV. Our DFT code gives the same barrier within 0.01, and the cause is unchecked. Scandium was left out of these rules after that was seen. The other nine missed by 0.07 on average, where their measured barriers average only 0.11 and none is over 0.25, so they miss the bar too. Of four barriers for electrons, two came out at about half the measured value, and one at over twice it. Larger barriers are unchecked, and the gaps weren't scored.", "properties": {"barrier for electrons": {"bar": "missed, with only four measured junctions against the six needed, which were 0.18 eV off on barriers that average 0.33", "least_change_taken_as_resolved": "0.35 eV"}, "barrier for holes": {"bar": "missed, with an error in a change of 0.25 eV, or 0.09 without one junction with scandium, where predicting no change has 0.17 and the bar is half of that", "least_change_taken_as_resolved": "0.35 eV"}}, "failed": {"barrier for holes, counting one junction with scandium, which was then left out of the family": "an error in a change of 0.25 eV, against a bar of 0.09 and 0.17 for predicting no change"}}, "limits": "The atoms are at rest and the interfaces abrupt. Each layer is taken as coherent and uniform, whether or not it could be grown so. This method's gaps are mostly too small, by up to about 0.3 eV in cubic III–V compounds, 0.5 in cubic II–VI ones and 0.9 in ZnO, so it can close a narrow gap that is really open. An alloy's small cell can split its top valence bands without any strain, which lifts its valence edge. The small cell also mixes the valleys, so the conduction edge can lie 0.3 eV above the cell's lowest level, and is then uncertain by about 0.1. ", "definition": "A barrier is the step in energy that a carrier meets in passing from the first layer into the second, as the mean of the superlattice's two interfaces. For electrons it is the second layer's conduction edge less the first's, and for holes the first layer's valence edge less the second's.", "barriers_eV": {"HSE06": {"electrons": 0.323, "holes": 0.112}, "HSE06 with spin–orbit coupling": {"electrons": 0.323, "holes": 0.109}}, "alignment_as_calculated": "of type I, with both carriers in the first layer, though its smaller barrier is near enough to zero for the method's error to change the type", "first_layer": {"material": "In0.1875Al0.125Ga0.6875N", "cell": "one special quasirandom structure of 32 atoms", "unstrained_a_by_Vegards_law_A": 3.24, "mean_strain_in_plane_percent": -1.6, "strain_along_growth_axis_percent": 1.19, "mean_tensile_stress_in_plane_GPa": -6.1, "mean_bond_lengths_A": {"Al–N": 1.902, "Ga–N": 1.948, "In–N": 2.094}, "band_gap_eV": {"HSE06": 2.79, "HSE06 with spin–orbit coupling": 2.79}, "HSE06_valleys_above_conduction_edge_eV": {"Γ": [0.0], "U": [2.31, 2.44, 2.31], "M": [3.05, 3.48, 3.05], "K": [3.33]}, "r2SCAN_splitting_of_top_two_valence_bands_by_strain_and_the_cells_low_symmetry_eV": 0.13, "structure_before_relaxing": {"cell_A": [[10.362, 0.0, 0.0], [0.0, 6.364, 0.0], [0.0, -3.182, 5.666]], "symbols": ["Ga", "N", "In", "N", "In", "N", "Ga", "N", "Ga", "N", "Al", "N", "Ga", "N", "Al", "N", "Ga", "N", "Ga", "N", "Ga", "N", "Ga", "N", "Ga", "N", "Ga", "N", "Ga", "N", "In", "N"], "positions_A": [[1.295, 0.0, 1.889], [3.238, 0.0, 1.889], [3.886, 1.591, 0.944], [0.648, 1.591, 0.944], [1.295, -1.591, 4.722], [3.238, -1.591, 4.722], [3.886, 0.0, 3.778], [0.648, 0.0, 3.778], [1.295, 3.182, 1.889], [3.238, 3.182, 1.889], [3.886, 4.773, 0.944], [0.648, 4.773, 0.944], [1.295, 1.591, 4.722], [3.238, 1.591, 4.722], [3.886, 3.182, 3.778], [0.648, 3.182, 3.778], [6.476, 0.0, 1.889], [8.419, 0.0, 1.889], [9.067, 1.591, 0.944], [5.829, 1.591, 0.944], [6.476, -1.591, 4.722], [8.419, -1.591, 4.722], [9.067, 0.0, 3.778], [5.829, 0.0, 3.778], [6.476, 3.182, 1.889], [8.419, 3.182, 1.889], [9.067, 4.773, 0.944], [5.829, 4.773, 0.944], [6.476, 1.591, 4.722], [8.419, 1.591, 4.722], [9.067, 3.182, 3.778], [5.829, 3.182, 3.778]]}, "structure_after_relaxing": {"cell_A": [[10.362, 0.0, 0.0], [0.0, 6.364, 0.0], [0.0, -3.182, 5.679]], "symbols": ["Ga", "N", "In", "N", "In", "N", "Ga", "N", "Ga", "N", "Al", "N", "Ga", "N", "Al", "N", "Ga", "N", "Ga", "N", "Ga", "N", "Ga", "N", "Ga", "N", "Ga", "N", "Ga", "N", "In", "N"], "positions_A": [[1.241, -0.007, 1.919], [3.183, -0.135, 1.951], [3.905, 1.572, 0.961], [0.61, 1.604, 1.061], [1.294, -1.562, 4.752], [3.394, -1.626, 4.612], [3.909, 0.0, 3.757], [0.585, 0.118, 3.73], [1.314, 3.2, 1.903], [3.261, 3.299, 1.979], [3.853, 4.771, 0.964], [0.658, 4.772, 0.915], [1.347, 1.586, 4.736], [3.32, 1.616, 4.772], [3.907, 3.174, 3.764], [0.759, 3.084, 3.72], [6.499, -0.027, 1.891], [8.443, -0.018, 1.91], [9.01, 1.601, 0.956], [6.003, 1.577, 0.931], [6.465, -1.585, 4.718], [8.406, -1.503, 4.795], [9.013, 0.024, 3.793], [5.851, 0.004, 3.745], [6.449, 3.207, 1.875], [8.368, 3.208, 1.788], [9.06, 4.768, 0.926], [5.747, 4.785, 0.94], [6.403, 1.581, 4.756], [8.327, 1.499, 4.825], [9.029, 3.151, 3.763], [5.817, 3.172, 3.755]]}}, "second_layer": {"material": "GaN", "cell": "four atoms", "unstrained_a_by_Vegards_law_A": 3.182, "mean_strain_in_plane_percent": 0.0, "strain_along_growth_axis_percent": -0.0, "mean_tensile_stress_in_plane_GPa": 0.0, "mean_bond_lengths_A": {"Ga–N": 1.947}, "band_gap_eV": {"HSE06": 3.224, "HSE06 with spin–orbit coupling": 3.222}, "HSE06_valleys_above_conduction_edge_eV": {"Γ": [-0.0], "U": [2.18, 2.18, 2.18], "K": [3.11], "M": [3.15, 3.15, 3.15]}, "r2SCAN_splitting_of_top_two_valence_bands_eV": 0.004, "structure_before_relaxing": {"cell_A": [[5.181, 0.0, 0.0], [0.0, 3.182, 0.0], [0.0, -1.591, 2.756]], "symbols": ["Ga", "N", "Ga", "N"], "positions_A": [[1.295, 0.0, 1.837], [3.238, 0.0, 1.837], [3.886, 1.591, 0.919], [0.648, 1.591, 0.919]]}, "structure_after_relaxing": {"cell_A": [[5.181, 0.0, 0.0], [0.0, 3.182, 0.0], [0.0, -1.591, 2.756]], "symbols": ["Ga", "N", "Ga", "N"], "positions_A": [[1.291, 0.0, 1.837], [3.243, 0.0, 1.837], [3.881, 1.591, 0.919], [0.652, 1.591, 0.919]]}}, "superlattice_before_relaxing": {"cell_A": [[10.362, 0.0, 0.0], [0.0, 6.364, 0.0], [0.0, 0.0, 22.38]], "symbols": ["Ga", "N", "In", "N", "In", "N", "Ga", "N", "Ga", "N", "Al", "N", "Ga", "N", "Al", "N", "Ga", "N", "Ga", "N", "Ga", "N", "Ga", "N", "Ga", "N", "Ga", "N", "Ga", "N", "In", "N", "Ga", "N", "In", "N", "In", "N", "Ga", "N", "Ga", "N", "Al", "N", "Ga", "N", "Al", "N", "Ga", "N", "Ga", "N", "Ga", "N", "Ga", "N", "Ga", "N", "Ga", "N", "Ga", "N", "In", "N", "Ga", "N", "Ga", "N", "Ga", "N", "Ga", "N", "Ga", "N", "Ga", "N", "Ga", "N", "Ga", "N", "Ga", "N", "Ga", "N", "Ga", "N", "Ga", "N", "Ga", "N", "Ga", "N", "Ga", "N", "Ga", "N", "Ga", "N", "Ga", "N", "Ga", "N", "Ga", "N", "Ga", "N", "Ga", "N", "Ga", "N", "Ga", "N", "Ga", "N", "Ga", "N", "Ga", "N", "Ga", "N", "Ga", "N", "Ga", "N", "Ga", "N", "Ga", "N"], "positions_A": [[1.241, 6.357, 1.919], [3.183, 6.229, 1.951], [3.905, 1.572, 0.961], [0.61, 1.604, 1.061], [1.294, 4.802, 4.752], [3.394, 4.738, 4.612], [3.909, 0.0, 3.757], [0.585, 0.118, 3.73], [1.314, 3.2, 1.903], [3.261, 3.299, 1.979], [3.853, 4.771, 0.964], [0.658, 4.772, 0.915], [1.347, 1.586, 4.736], [3.32, 1.616, 4.772], [3.907, 3.174, 3.764], [0.759, 3.084, 3.72], [6.499, 6.337, 1.891], [8.443, 6.346, 1.91], [9.01, 1.601, 0.956], [6.003, 1.577, 0.931], [6.465, 4.779, 4.718], [8.406, 4.861, 4.795], [9.013, 0.024, 3.793], [5.851, 0.004, 3.745], [6.449, 3.207, 1.875], [8.368, 3.208, 1.788], [9.06, 4.768, 0.926], [5.747, 4.785, 0.94], [6.403, 1.581, 4.756], [8.327, 1.499, 4.825], [9.029, 3.151, 3.763], [5.817, 3.172, 3.755], [1.241, 3.175, 7.598], [3.183, 3.047, 7.629], [3.905, 4.754, 6.64], [0.61, 4.786, 6.739], [1.294, 1.62, 10.431], [3.394, 1.556, 10.291], [3.909, 3.182, 9.435], [0.585, 3.3, 9.409], [1.314, 0.018, 7.581], [3.261, 0.117, 7.657], [3.853, 1.589, 6.643], [0.658, 1.59, 6.594], [1.347, 4.768, 10.414], [3.32, 4.798, 10.451], [3.907, 6.356, 9.443], [0.759, 6.266, 9.399], [6.499, 3.155, 7.57], [8.443, 3.164, 7.589], [9.01, 4.783, 6.635], [6.003, 4.759, 6.609], [6.465, 1.597, 10.397], [8.406, 1.679, 10.474], [9.013, 3.206, 9.471], [5.851, 3.186, 9.424], [6.449, 0.025, 7.553], [8.368, 0.026, 7.466], [9.06, 1.586, 6.605], [5.747, 1.603, 6.619], [6.403, 4.763, 10.435], [8.327, 4.681, 10.504], [9.029, 6.333, 9.442], [5.817, 6.354, 9.434], [1.291, 0.0, 13.195], [3.243, -0.0, 13.195], [3.881, 1.591, 12.276], [0.652, 1.591, 12.276], [1.291, 4.773, 15.95], [3.243, 4.773, 15.95], [3.881, 6.364, 15.032], [0.652, 0.0, 15.032], [1.291, 3.182, 18.706], [3.243, 3.182, 18.706], [3.881, 4.773, 17.787], [0.652, 4.773, 17.787], [1.291, 1.591, 21.462], [3.243, 1.591, 21.462], [3.881, 3.182, 20.543], [0.652, 3.182, 20.543], [1.291, 3.182, 13.195], [3.243, 3.182, 13.195], [3.881, 4.773, 12.276], [0.652, 4.773, 12.276], [1.291, 1.591, 15.95], [3.243, 1.591, 15.95], [3.881, 3.182, 15.032], [0.652, 3.182, 15.032], [1.291, 0.0, 18.706], [3.243, -0.0, 18.706], [3.881, 1.591, 17.787], [0.652, 1.591, 17.787], [1.291, 4.773, 21.462], [3.243, 4.773, 21.462], [3.881, 6.364, 20.543], [0.652, -0.0, 20.543], [6.472, 0.0, 13.195], [8.424, -0.0, 13.195], [9.062, 1.591, 12.276], [5.833, 1.591, 12.276], [6.472, 4.773, 15.95], [8.424, 4.773, 15.95], [9.062, 6.364, 15.032], [5.833, 0.0, 15.032], [6.472, 3.182, 18.706], [8.424, 3.182, 18.706], [9.062, 4.773, 17.787], [5.833, 4.773, 17.787], [6.472, 1.591, 21.462], [8.424, 1.591, 21.462], [9.062, 3.182, 20.543], [5.833, 3.182, 20.543], [6.472, 3.182, 13.195], [8.424, 3.182, 13.195], [9.062, 4.773, 12.276], [5.833, 4.773, 12.276], [6.472, 1.591, 15.95], [8.424, 1.591, 15.95], [9.062, 3.182, 15.032], [5.833, 3.182, 15.032], [6.472, 0.0, 18.706], [8.424, -0.0, 18.706], [9.062, 1.591, 17.787], [5.833, 1.591, 17.787], [6.472, 4.773, 21.462], [8.424, 4.773, 21.462], [9.062, 6.364, 20.543], [5.833, -0.0, 20.543]]}, "superlattice_after_relaxing": {"cell_A": [[10.362, 0.0, 0.0], [0.0, 6.364, 0.0], [0.0, 0.0, 22.38]], "symbols": ["Ga", "N", "In", "N", "In", "N", "Ga", "N", "Ga", "N", "Al", "N", "Ga", "N", "Al", "N", "Ga", "N", "Ga", "N", "Ga", "N", "Ga", "N", "Ga", "N", "Ga", "N", "Ga", "N", "In", "N", "Ga", "N", "In", "N", "In", "N", "Ga", "N", "Ga", "N", "Al", "N", "Ga", "N", "Al", "N", "Ga", "N", "Ga", "N", "Ga", "N", "Ga", "N", "Ga", "N", "Ga", "N", "Ga", "N", "In", "N", "Ga", "N", "Ga", "N", "Ga", "N", "Ga", "N", "Ga", "N", "Ga", "N", "Ga", "N", "Ga", "N", "Ga", "N", "Ga", "N", "Ga", "N", "Ga", "N", "Ga", "N", "Ga", "N", "Ga", "N", "Ga", "N", "Ga", "N", "Ga", "N", "Ga", "N", "Ga", "N", "Ga", "N", "Ga", "N", "Ga", "N", "Ga", "N", "Ga", "N", "Ga", "N", "Ga", "N", "Ga", "N", "Ga", "N", "Ga", "N", "Ga", "N", "Ga", "N"], "positions_A": [[1.259, 6.371, 1.893], [3.198, 6.238, 1.969], [3.871, 1.576, 0.935], [0.678, 1.597, 0.919], [1.293, 4.795, 4.717], [3.398, 4.737, 4.628], [3.914, 0.004, 3.772], [0.594, 0.128, 3.704], [1.328, 3.181, 1.87], [3.273, 3.293, 2.0], [3.867, 4.771, 1.013], [0.648, 4.771, 0.962], [1.349, 1.586, 4.724], [3.322, 1.619, 4.777], [3.916, 3.172, 3.777], [0.756, 3.068, 3.686], [6.501, 6.349, 1.914], [8.449, 6.362, 1.91], [9.063, 1.582, 0.918], [5.978, 1.575, 0.951], [6.47, 4.78, 4.724], [8.416, 4.86, 4.783], [9.023, 0.03, 3.787], [5.855, 0.005, 3.761], [6.453, 3.195, 1.885], [8.38, 3.193, 1.734], [9.065, 4.791, 0.925], [5.768, 4.788, 0.976], [6.411, 1.581, 4.76], [8.335, 1.506, 4.813], [9.025, 3.153, 3.73], [5.828, 3.172, 3.764], [1.242, 3.168, 7.585], [3.184, 3.032, 7.635], [3.897, 4.757, 6.661], [0.624, 4.785, 6.72], [1.334, 1.619, 10.45], [3.446, 1.552, 10.408], [3.909, 3.161, 9.438], [0.588, 3.274, 9.397], [1.311, 0.024, 7.57], [3.26, 0.136, 7.665], [3.856, 1.591, 6.638], [0.658, 1.589, 6.576], [1.332, 4.767, 10.373], [3.296, 4.799, 10.342], [3.912, 6.376, 9.444], [0.754, 6.289, 9.389], [6.501, 3.152, 7.557], [8.445, 3.161, 7.578], [9.021, 4.782, 6.628], [5.999, 4.759, 6.608], [6.424, 1.601, 10.392], [8.368, 1.694, 10.49], [9.014, 3.193, 9.46], [5.846, 3.183, 9.4], [6.456, 0.025, 7.543], [8.378, 0.024, 7.465], [9.063, 1.586, 6.593], [5.751, 1.601, 6.613], [6.422, 4.758, 10.386], [8.343, 4.669, 10.487], [9.023, 6.355, 9.454], [5.819, 6.356, 9.416], [1.279, -0.015, 13.221], [3.235, -0.004, 13.173], [3.92, 1.587, 12.278], [0.589, 1.594, 12.417], [1.29, 4.774, 15.977], [3.241, 4.773, 15.936], [3.878, 6.362, 15.018], [0.647, -0.012, 15.056], [1.289, 3.188, 18.72], [3.242, 3.198, 18.7], [3.884, 4.772, 17.768], [0.645, 4.773, 17.805], [1.256, 1.591, 21.44], [3.187, 1.591, 21.326], [3.878, 3.205, 20.539], [0.645, 3.204, 20.556], [1.281, 3.199, 13.228], [3.236, 3.183, 13.167], [3.867, 4.774, 12.227], [0.663, 4.772, 12.231], [1.287, 1.59, 15.962], [3.241, 1.59, 15.946], [3.876, 3.182, 15.017], [0.65, 3.194, 15.062], [1.291, -0.005, 18.718], [3.242, -0.017, 18.698], [3.877, 1.591, 17.794], [0.653, 1.591, 17.805], [1.302, 4.775, 21.503], [3.267, 4.77, 21.57], [3.876, 6.338, 20.537], [0.648, -0.021, 20.553], [6.47, -0.012, 13.178], [8.417, -0.016, 13.196], [9.013, 1.612, 12.316], [5.858, 1.592, 12.264], [6.467, 4.773, 15.95], [8.416, 4.777, 15.966], [9.056, 6.36, 15.038], [5.83, -0.001, 15.021], [6.468, 3.184, 18.721], [8.419, 3.184, 18.719], [9.056, 4.774, 17.798], [5.833, 4.772, 17.791], [6.508, 1.587, 21.47], [8.453, 1.581, 21.452], [9.057, 3.197, 20.558], [5.834, 3.184, 20.569], [6.469, 3.194, 13.185], [8.412, 3.2, 13.241], [9.057, 4.753, 12.276], [5.812, 4.771, 12.241], [6.466, 1.591, 15.949], [8.42, 1.588, 15.962], [9.059, 3.186, 15.06], [5.826, 3.183, 15.025], [6.466, -0.002, 18.718], [8.417, -0.0, 18.71], [9.059, 1.591, 17.801], [5.829, 1.592, 17.795], [6.45, 4.777, 21.513], [8.406, 4.788, 21.477], [9.061, 6.353, 20.538], [5.83, -0.002, 20.562]]}, "run_times": ["r²SCAN+rVV10 relaxation of a strained layer in VASP, 2 runs (4 to 32 atoms): 87 to 1,824 s each on 16 vCPUs (Intel Xeon).", "r²SCAN and HSE06 levels of a strained layer in VASP, 2 runs (4 to 32 atoms): 257 to 3,652 s each on 16 vCPUs (AMD EPYC).", "r²SCAN levels of a strained layer, without and with spin–orbit coupling, in VASP, 2 runs (4 to 32 atoms): 47 to 1,028 s each on 16 vCPUs (AMD EPYC).", "r²SCAN relaxation of the superlattice in VASP (128 atoms): 2,113 s on 60 vCPUs (Intel Xeon)."]}